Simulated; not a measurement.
{"formula": "Mg2CdTe3", "space_group": "Cc", "property": "self-trapping of a carrier as a small polaron", "of": {"carrier": "hole"}, "method": {"name": "r²SCAN+rVV10 supercell at one k-point, searched from several distortions in PBEsol, with the carrier's self-interaction avoided by taking its energy from an orbital of the distorted, neutral cell and its forces from a run with a twentieth of it, and corrected for the cell's size", "program": "VASP 6.6.1, with our DFT code for the permittivities, and pydefect 0.10.1 for the correction", "known_error": "In 34 cases in oxides and halides, of which only three were free holes, it agreed with measurement on whether a carrier traps itself."}, "notes": ["A starting distortion around a single atom was calculated for Te, and for no other element.", "Only a few of the crystal's bonds and sites were distorted, so a trap elsewhere isn't ruled out.", "The values leave out spin–orbit coupling.", "The remaining notes are on the crystal's structure and ground state.", "The gap in r²SCAN+rVV10 is typically 20 to 30% too narrow, by our tests.", "With spin–orbit coupling a gap in r²SCAN+rVV10 is usually too narrow, so it needn't be nearer the real one than the gap without."], "structure": {"cell": {"a": 7.914, "b": 13.713, "c": 7.921, "beta": 109.45}, "sites": [["Mg", "4a", 0, 0.0831, 0], ["Mg", "4a", 0.0017, 0.2495, 0.5001], ["Cd", "4a", 0.0016, 0.4161, 1.0007], ["Te", "4a", 0.3733, 0.0853, 0.122], ["Te", "4a", 0.3748, 0.2524, 0.6272], ["Te", "4a", 0.3806, 0.4166, 0.1272]], "relaxed_in": "r²SCAN+rVV10", "starting_structure": "a calculated one from the Alexandria database"}, "values": {"trapping_energy_eV": 0.0}, "ground_state": {"method": "r²SCAN+rVV10", "program": "our DFT code", "energy_above_hull_meV_per_atom": 2, "magnetic_order": "none"}, "notes_on_the_results": {"notes": ["The supercell has 48 atoms, and its images lie 12.1 Å apart. In that cell, at one mean-value k-point, away from Γ, VASP relaxed five starting distortions with PBEsol, and then with r²SCAN+rVV10 the lowest that stayed localised and the likeliest that didn't. In r²SCAN+rVV10, at that k-point, the undistorted cell's highest filled orbital is 90% on Te and 7% on Cd, counting only what lies within spheres about the atoms.", "No self-trapped hole was found. Held on a single Te (one with 2 Cd and 2 Mg neighbours), it costs 0.13 eV more than a free hole at the valence-band top, and is on the verge of spreading out. So the trapping energy is given as 0. A large polaron, wider than the cell, isn't ruled out."]}, "run_times": {"this_property": ["Our DFT code, r²SCAN single point, 2 runs (12 atoms): 36 s (3×3×3 k-mesh) and 56 s (96 k-points) on 4 vCPUs (Intel Xeon Platinum 8488C).", "Our DFT code, r²SCAN single point with band energies, 2 runs (12 atoms, 3×3×3 k-mesh): 12 s (bands at 5 k-points) and 37 s (bands at 80 k-points) on 4 vCPUs (AMD EPYC 9R45).", "Our DFT code, r²SCAN DFPT Γ-point phonons, permittivity and Born charges with their ground state (12 atoms, 36 k-points, further k-points of its own for the field's response): 77 s on 16 vCPUs (AMD EPYC).", "pydefect, finite-size charge corrections, 3 runs: 2 to 4 s each on 4 vCPUs (Intel Xeon), summing to 9 s."]}}